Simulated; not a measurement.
{"formula": "Sr3Ca7Pt4", "space_group": "C2/m", "property": "Bader charges", "method": {"name": "r²SCAN, with Bader's analysis of the density", "program": "our DFT code", "known_error": "In our tests on over 100 crystals, our DFT code's and VASP's mean charges of an element differed by 0.01 e in the median, and by about 0.3 e at most, in perchlorates, where our DFT code's match a calculation with all the electrons."}, "notes": ["Sites are numbered by element in the order of the structure's list, and are given only where an element's atoms differ by 0.05 e or more.", "A Bader charge is not an oxidation state: in a salt it's usually smaller, and in an alloy it also counts how the atoms share the space.", "Our own script averages the atoms' charges, and gives any maximum of the density on a bond between two like atoms of a non-metal or metalloid to those atoms.", "Electrons between the atoms, as in an electride, count as an atom's unless the density has a maximum there.", "The values leave out spin–orbit coupling."], "values": {"mean_charges_e": {"Sr": 1.2, "Ca": 1.02, "Pt": -2.69}, "charges_of_unlike_sites_e": {"Sr1": 1.25, "Sr2": 1.17, "Ca1": 0.56, "Ca2": 1.14, "Ca3": 1.24, "Ca4": 0.91, "Pt1": -2.83, "Pt2": -2.54}, "mean_basin_volumes_Å3": {"Sr": 24.2, "Ca": 20.5, "Pt": 51.5}}, "structure": {"cell": {"a": 18.359, "b": 4.567, "c": 11.778, "beta": 121.34}, "sites": [["Sr", "2a", 0, 0, 0], ["Sr", "4i", 0.3086, 0, 0.2879], ["Ca", "2c", 0, 0, 0.5], ["Ca", "4i", 0.1735, 0, 0.4242], ["Ca", "4i", 0.3165, 0, 0.9734], ["Ca", "4i", 0.4906, 0, 0.7368], ["Pt", "4i", 0.111, 0, 0.8271], ["Pt", "4i", 0.3207, 0, 0.7204]], "relaxed_in": "r²SCAN", "starting_structure": "a calculated one from the Alexandria database"}, "ground_state": {"method": "r²SCAN", "program": "our DFT code", "energy_above_hull_meV_per_atom": 97, "magnetic_order": "none"}, "run_times": {"this_property": ["Our DFT code, r²SCAN single point with Bader charges (14 atoms, 240 k-points): 21 s on 16 vCPUs (AMD EPYC)."]}}